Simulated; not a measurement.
{"formula": "Sc2C", "space_group": "Fd-3m", "property": "optical response and colour of a metal", "method": {"name": "r²SCAN", "program": "dft", "known_error": "In our tests on 21 metals, its reflectance near 633 nm missed the measured one by 4 percentage points in the median, but by 19 to 28 in copper, TiN and AuAl₂, and in an earlier test by 38 in VN."}, "notes": ["The spectrum is that of independent particles, without local fields or spin–orbit coupling. The free electrons' damping isn't calculated, but taken as 0.1 eV. The transitions between bands are smeared by 0.1 eV, and their lifetimes, which would smooth peaks and dips, are left out.", "A reflectance is a flat surface's at normal incidence, and the colour is that of its mirror reflection in daylight. They and ε are means over polarisations. The film is free-standing and has that mean ε, and the sunlight is AM1.5G. The sphere is far smaller than the wavelength, and a value for a range is a mean over photon energy. The dip is the lowest clear local minimum from 390 to 750 nm, and its place is only rough.", "The lowest plasmon is taken as the first energy at which ε₁ rises through zero with an ε₂ under 2, or under 5 if that zero is sharp. The strongest peak of energy loss can lie far higher. Over 8 eV ε₁ often grazes zero, so the plasmon can be many eV wide, and another zero could have counted. Its energy hasn't been tested against measurement."], "structure": {"origin_choice": 2, "cell": {"a": 9.466}, "sites": [["Sc", "32e", 0.2414, 0.2414, 0.2414], ["C", "16c", 0, 0, 0]], "relaxed_in": "r²SCAN", "starting_structure": "a calculated one from the Alexandria database"}, "values": {"unscreened_plasma_energy_of_free_electrons_eV": 1.34, "lowest_plasmon_eV": 12.73, "interband_onset_eV": null, "reflectance_percent": {"450 nm": 23, "550 nm": 48, "633 nm": 51, "650 nm": 50}, "permittivity_at_633_nm": {"ε1": 2.4, "ε2": 19}, "dip_in_reflectance": {"wavelength_nm": 440, "reflectance_percent": 22}, "interband_ε2": {"0.5 eV": 24, "0.75 eV": 16, "1 eV": 18, "1.25 eV": 10, "1.5 eV": 9.8, "2 eV": 18, "3 eV": 4.9, "5 eV": 8.4}, "colour_CIELAB": {"L*": 74, "a*": -2, "b*": 28, "C*": 28}, "sunlight_absorbed_by_an_opaque_piece_percent": 59, "daylight_through_a_10_nm_film_percent": 39, "absorption_of_a_small_sphere_in_water_um2_per_um3": {"400 to 700 nm": 21, "700 to 1350 nm": 6.1}, "mean_interband_ε2_from_800_to_2500_nm": 15}, "ground_state": {"method": "r²SCAN", "program": "dft", "energy_above_hull_meV_per_atom": 0, "magnetic_order": "none"}, "notes_on_the_results": {"notes": ["The mean ε₁ first rises through zero at 0.12 eV, but with an ε₂ of 88 that is too damped to count as a plasmon. The lowest zero that is sharp, or has little loss, is the plasmon at 12.73 eV.", "Up to 8 eV, the mean ε₂ of the transitions between bands has local peaks of 19 at 1.9 eV and 9.3 at 4.3 eV. It is already over 1 at 0.3 eV, the lowest energy that is looked at, so no onset is given. A clear window, in which it stays under 1 just above the plasmon, is looked for only where the plasmon lies under 5 eV.", "Between 0.5 and 5 eV, a small sphere of it in water absorbs with its most prominent peak at 2.49 eV, where its cross-section for each volume is 33 μm² per μm³ and ε is −0.07 + 6.3i. By 5 eV that cross-section has risen further, to 49. The sphere's plasmon needs ε₁ near −3.5 and a small ε₂."]}, "run_times": {"this_property": ["r²SCAN single point with independent-particle optics (12 atoms, 7×7×7 k-mesh, 103 empty bands): 8.9 min on 4 vCPUs (AMD EPYC)."]}}